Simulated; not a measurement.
{"formula": "CaIn2SnBr6", "space_group": "R3", "property": "effective masses", "method": {"name": "r²SCAN+rVV10 without spin–orbit coupling or phonons, as the bare bands' conductivity masses, averaged over each edge's carriers at 300 K", "program": "The DFT code and BoltzTraP2 26.3.1", "known_error": "In our tests against HSE06 with spin–orbit coupling, r²SCAN's mean masses were 8% off for the electrons of 12 semiconductors and 13% off for the holes of nine, which were mostly too light."}, "notes": ["A carrier's mass is the harmonic mean over directions.", "The distance to the next band is the least at one k-point, among the states within 0.1 eV of the edge.", "Spin–orbit coupling on its heavy atoms can change the masses markedly.", "Coordinates of k are in the reciprocal axes of the conventional cell.", "The remaining notes are on the crystal's structure and ground state.", "The gap of a halide in r²SCAN+rVV10 is typically 25 to 35% too narrow, by our tests."], "values": {"electron_mass_mₑ": 1.3, "electron_masses_by_direction_mₑ": {"in the ab plane": 1.9, "along c": 0.82}, "electron_density_of_states_mass_mₑ": 1.3, "effective_density_of_conduction_states_at_300_K_per_cm3": 3.8e+19, "conduction_bottom_at": "zone-boundary point k = (0, 0, 1.5)", "distance_to_the_next_conduction_band_eV": 0.51, "hole_mass_mₑ": 1.5, "hole_masses_by_direction_mₑ": {"in the ab plane": 1.3, "along c": 2.2}, "hole_density_of_states_mass_mₑ": 1.4, "effective_density_of_valence_states_at_300_K_per_cm3": 4.2e+19, "valence_top_at": "zone-boundary point k = (0, 0, 1.5)", "distance_to_the_next_valence_band_eV": 0.14}, "structure": {"cell": {"a": 7.993, "c": 18.933}, "sites": [["Ca", "3a", 0, 0, 0], ["In", "3a", 0, 0, 0.2225], ["In", "3a", 0, 0, 0.7217], ["Sn", "3a", 0, 0, 0.4995], ["Br", "9b", 0.0137, 0.5991, 0.2609], ["Br", "9b", 0.0304, 0.4143, 0.7621]], "relaxed_in": "r²SCAN+rVV10", "starting_structure": "a calculated one from the Alexandria database"}, "ground_state": {"method": "r²SCAN+rVV10", "program": "dft", "energy_above_hull_meV_per_atom": 60, "magnetic_order": "none"}, "run_times": {"this_property": ["r²SCAN+rVV10 single point with band energies (10 atoms, 3×3×3 k-mesh, bands at 30 k-points): 23 s on 4 vCPUs (Intel Xeon).", "r²SCAN+rVV10 single point with band energies, 4 runs (10 atoms, 3×3×3 k-mesh): from 10 s (bands at 193 k-points) to 39 s (bands at 320 k-points) on 16 vCPUs, summing to 94 s.", "BoltzTraP2, band interpolation and Boltzmann transport (10 atoms, 4 bands, 282 irreducible k-points): 5 s on 4 vCPUs (AMD EPYC).", "Together these used 27 vCPU-minutes."]}}